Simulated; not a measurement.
{"formula": "TlSbS2", "space_group": "P-1", "property": "relaxed structure and ground state", "method": {"name": "OFR2", "program": "VASP 6.6.1", "in_general": "The crystal is relaxed with density functional theory in VASP, a plane-wave PAW code, using OFR2, a meta-GGA functional that takes the density's Laplacian in place of the orbitals' kinetic energy, with spin. DFT starts from a learned potential's guess (PET-MAD or PET-OMat) where that lies near the starting structure, and from the starting structure too where the guess goes far. A few collinear magnetic orders are tried wherever a moment survives, and the relaxation keeps the starting symmetry unless such an order lowers it. All this is at 0 K, for perfectly ordered crystals, without zero-point energy, spin–orbit coupling, a Hubbard U or long-range dispersion forces. VASP gives the energies, forces and stresses, and our own optimiser moves the atoms and the cell, with the stress corrected for the finite cutoff. In our tests 14 of 17 magnets with up to four atoms gave a result, for 4 to 38 core-hours each, and most larger ones hadn't after three hours on 16 CPUs. Its stress missed its energy's slope by enough to move the volumes of elemental H, Mn and Fe by 4 to 5%, and its forces on Zr were noisy by up to 0.08 eV/Å. Two elements that it doesn't take here converged in it to energies that seem too low by over 0.1 eV per atom, and a compound could do the same.", "caveats": ["Spin–orbit coupling, which is left out, may narrow this gap. In our tests on 202 insulators with thallium, pooled over methods from PBE and r²SCAN to hybrids and G₀W₀, it took 0.15 eV off the gap in the median, and up to 1.0.", "In our tests this functional took one or more elements, which it isn't run on, to energies that seem too low by over 0.1 eV per atom. A compound could do the same."]}, "values": {"volume_Å3_per_atom": 26.55, "density_g_per_cm3": 6.1, "formation_energy_eV_per_atom": -0.371, "band_gap_eV": 1.35, "least_direct_gap_eV": 1.36, "magnetic_order": "none"}, "structure": {"cell": {"a": 6.139, "b": 6.306, "c": 11.739, "alpha": 101.46, "beta": 97.11, "gamma": 104.14}, "sites": [["Tl", "2i", 0.0614, 0.3078, 0.1614], ["Tl", "2i", 0.4011, 0.7183, 0.5855], ["Sb", "2i", 0.0962, 0.2168, 0.6546], ["Sb", "2i", 0.4703, 0.7857, 0.0939], ["S", "2i", 0.087, 0.1843, 0.4067], ["S", "2i", 0.1247, 0.2125, 0.8808], ["S", "2i", 0.4841, 0.8104, 0.8615], ["S", "2i", 0.4978, 0.7806, 0.3263]], "relaxed_in": "OFR2", "starting_structure": "a measured one from the Crystallography Open Database", "before_relaxation": {"space_group": "P-1", "cell": {"a": 6.123, "b": 6.293, "c": 11.838, "alpha": 101.34, "beta": 98.39, "gamma": 103.21}, "sites": [["Tl", "2i", 0.0616, 0.3084, 0.1619], ["Tl", "2i", 0.3944, 0.7154, 0.582], ["Sb", "2i", 0.0961, 0.2163, 0.6583], ["Sb", "2i", 0.4641, 0.7844, 0.093], ["S", "2i", 0.088, 0.18, 0.4044], ["S", "2i", 0.132, 0.221, 0.8806], ["S", "2i", 0.485, 0.811, 0.8603], ["S", "2i", 0.499, 0.778, 0.3231]]}}, "measured": ["Measured at an unlisted temperature: a = 6.123 Å, b = 6.293 Å, c = 11.838 Å, α = 101.34°, β = 98.39° and γ = 103.21° (Rey et al., Acta Crystallographica C, 1983; COD 9007704). The relaxed volume is 0.4% smaller. In the measured cell, the relaxed fractional coordinates put every atom within 0.07 Å of its measured place."], "notes_on_the_results": {"notes": ["Relaxed TlSbS₂: space group P-1, 16 atoms in the primitive cell, 26.55 Å³ per atom, 6.10 g/cm³", "Neighbours: Tl1 has 7 S at 3.09 to 3.58 Å and 2 Sb at 3.71 and 3.73 Å. Tl2 has 6 S at 3.00 to 3.53 Å, 1 Sb at 3.56 Å and 1 Tl at 3.62 Å [1 more S at 3.67 Å]. Sb1 has 4 S at 2.42 to 2.87 Å, 2 Tl at 3.56 and 3.73 Å and 1 Sb at 3.73 Å [SbS₄, all to one side, with angles of 84 to 174°]. Sb2 has 4 S at 2.43 to 2.77 Å, 1 Tl at 3.71 Å and 2 Sb at 3.73 and 3.79 Å [SbS₄, with angles of 87 to 175°]. S1 has 2 Sb at 2.42 and 2.87 Å and 4 Tl at 3.04 to 3.53 Å. S2 and S4 have 2 Sb at 2.46 to 2.72 Å (92 to 94° apart) and 3 Tl at 3.00 to 3.58 Å. S3 has 2 Sb at 2.43 and 2.77 Å (93° apart) and 3 Tl (1 at 3.09, 1 at 3.13 and 1 at 3.21 Å).", "The strongest bonds, judged by their lengths, form a three-dimensional network, which would be layers without the Tl–S bonds of 3.51 Å or more.", "DFT ends in this structure both from the starting structure and from a learned potential's guess.", "Formation energy: −0.371 eV per atom, from hcp Tl (space group P6_3/mmc), rhombohedral Sb (space group R-3m) and orthorhombic S₈ (space group Fddd).", "Magnetism: no moments survive from a start with parallel spins.", "Band gap (OFR2): 1.35 eV, indirect, from a point near k = (−0.43, 0.15, 0.16) to a point near k = (−0.46, 0.09, 0.23). At their nearest, the two edges' k-points lie 0.07 Å⁻¹ apart. The least direct gap is 1.36 eV, at a point near k = (−0.44, 0.13, 0.18). Spin–orbit coupling, which is left out, may narrow this gap. In our tests on 202 insulators with thallium, pooled over methods from PBE and r²SCAN to hybrids and G₀W₀, it took 0.15 eV off the gap in the median, and up to 1.0. Here k is in the reciprocal axes of the conventional cell."]}, "run_times": {"this_calculation": ["VASP, OFR2 single point, 2 runs (16 atoms, 18 k-points, spin-polarised, light settings): 4.4 to 5.2 min each on 16 vCPUs (AMD EPYC).", "The learned potential PET-OMat, finite-difference Hessian to precondition DFT's relaxation, 3 runs (16 atoms): 11 to 14 s each on 4 vCPUs (AMD EPYC), summing to 37 s.", "VASP, OFR2 relaxation, 2 runs (16 atoms, 5 steps): 9.0 min (8 k-points) and 12 min (18 k-points) on 16 vCPUs (AMD EPYC).", "VASP, OFR2 relaxation (16 atoms, 64 k-points, 3 steps): 7.6 min on 32 vCPUs (AMD EPYC).", "VASP, OFR2 single point with band energies (16 atoms, 24 k-points, bands at 194 k-points): 19 min on 16 vCPUs (Intel Xeon).", "Together these used 17 vCPU-hours."]}}